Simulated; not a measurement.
{"formula": "CuH3IO6·H2O", "space_group": "P2_12_12_1", "property": "band gap", "method": {"name": "HSE06, without phonons or spin–orbit coupling, but for the values that name the coupling", "program": "dft", "known_error": "In our tests on nine magnetic oxides of copper, HSE06's gap was always wider than the measured one, by 1.4 eV on average."}, "notes": ["Excitations within a partly filled d shell can absorb light far below this gap.", "That is with the moments along c, and is only an estimate, since a magnet's band edges may be other states in the two methods.", "Coordinates of k are in the reciprocal axes of the conventional cell.", "The remaining notes are on the crystal's structure and ground state.", "r²SCAN+rVV10 can choose the wrong magnetic order, or give one to a crystal that really has none."], "structure": {"cell": {"a": 5.268, "b": 6.155, "c": 15.724}, "sites": [["Cu", "4a", 0.1558, 0.1358, 0.0627], ["H", "4a", 0.0216, 0.7174, 0.0866], ["H", "4a", 0.0619, 0.2853, 0.5029], ["H", "4a", 0.0337, 0.0449, 0.6698], ["H", "4a", 0.074, 0.0828, 0.2656], ["H", "4a", 0.1105, 0.429, 0.6649], ["I", "4a", 0.2089, 0.2032, 0.8464], ["O", "4a", 0.0009, 0.451, 0.8817], ["O", "4a", 0.0096, 0.6198, 0.329], ["O", "4a", 0.0767, 0.5342, 0.6179], ["O", "4a", 0.1115, 0.0609, 0.3279], ["O", "4a", 0.1051, 0.2262, 0.7369], ["O", "4a", 0.0813, 0.7954, 0.0362], ["O", "4a", 0.1673, 0.8055, 0.4593]], "relaxed_in": "r²SCAN+rVV10", "starting_structure": "a calculated one from the Materials Project"}, "values": {"band_gap_eV": 3.85, "gap_type": "indirect, but nearly direct", "valence_top_at": "zone-boundary point k = (0.5, 0, 0)", "conduction_bottom_at": "Γ", "least_direct_gap_eV": 3.87, "least_direct_gap_at": "Γ", "band_gap_with_spin_orbit_eV": 3.83, "sizes_of_the_largest_moments_within_atomic_spheres_μB": {"Cu": 0.77}}, "ground_state": {"method": "r²SCAN+rVV10", "program": "dft", "energy_above_hull_meV_per_atom": 27, "band_gap_eV": 1.34, "band_gap_with_spin_orbit_eV": 1.32, "magnetic_order": "antiferromagnetic"}, "notes_on_the_results": {"notes": ["The gap with spin–orbit coupling is HSE06's, less the 0.02 eV that the coupling takes from the gap in r²SCAN+rVV10 on this structure."]}, "run_times": {"this_property": ["HSE06 single point with band energies (56 atoms, 18 k-points, bands at 6 k-points, spin-polarised): 98 s on 32 vCPUs (AMD EPYC)."]}}